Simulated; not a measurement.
{"formula": "ScCu2Zn2Ga2", "space_group": "C2/m", "property": "Bader charges", "method": {"name": "r²SCAN, with Bader's analysis of the density", "program": "our DFT code", "known_error": "In our tests on over 100 crystals, our DFT code's and VASP's mean charges of an element differed by 0.01 e in the median, and by about 0.3 e at most, in perchlorates, where our DFT code's match a calculation with all the electrons."}, "notes": ["A Bader charge is not an oxidation state: in a salt it's usually smaller, and in an alloy it also counts how the atoms share the space.", "Our own script averages the atoms' charges, and gives any maximum of the density on a bond between two like atoms of a non-metal or metalloid to those atoms.", "Electrons between the atoms, as in an electride, count as an atom's unless the density has a maximum there."], "structure": {"cell": {"a": 7.716, "b": 4.008, "c": 6.983, "beta": 101.97}, "sites": [["Sc", "2a", 0, 0, 0], ["Cu", "4i", 0.1252, 0, 0.4183], ["Zn", "4i", 0.412, 0, 0.3086], ["Ga", "4i", 0.2868, 0, 0.7797]], "relaxed_in": "r²SCAN", "starting_structure": "a calculated one from the Alexandria database"}, "values": {"mean_charges_e": {"Sc": 1.51, "Cu": -0.24, "Zn": 0.0, "Ga": -0.51}, "mean_basin_volumes_Å3": {"Sc": 11.9, "Cu": 13.4, "Zn": 14.3, "Ga": 19.1}}, "ground_state": {"method": "r²SCAN", "program": "our DFT code", "energy_above_hull_meV_per_atom": 101, "magnetic_order": "none"}, "run_times": {"this_property": ["Our DFT code, r²SCAN single point with Bader charges (7 atoms, 960 k-points): 16 s on 16 vCPUs (AMD EPYC)."]}}